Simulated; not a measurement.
{"formula": "Ba6Ge25", "space_group": "P4_132", "property": "relaxed structure and ground state", "method": {"name": "r²SCAN+D4", "program": "dft", "in_general": "The crystal is relaxed with density functional theory in a plane-wave PAW code, using r²SCAN+D4, with spin. That is r²SCAN, a meta-GGA functional, with the D4 correction for dispersion forces. DFT starts from a learned potential's guess (PET-MAD or PET-OMat) where that lies near the starting structure, and from the starting structure too where the guess goes far. A few collinear magnetic orders are tried wherever a moment survives, and the relaxation keeps the starting symmetry unless such an order lowers it. All this is at 0 K, for perfectly ordered crystals, without zero-point energy, spin–orbit coupling or a Hubbard U. D4 adds an attraction between pairs of atoms, whose strength goes by their elements, their numbers of neighbours and their estimated charges, and a term for triples. For many elements the pairs' strength can change abruptly with the number of neighbours, which put steps of up to 40 meV per atom in the energies of their measured crystals as we scaled the cells. Such steps turned up with Be, Na, Mg, K, Ca, Cr, Mn, Fe, Co, Ni, Rb, Sr, Tc, Ru, Pd, In, Sn, Cs, Ba, Eu, Re, Os, Tl and Pb, though seldom with some of them. Smaller ones, of up to about 7 meV per atom, also turned up with some of the other elements, most often Mo and W."}, "notes": ["The dispersion term of r²SCAN+D4 can change abruptly with an atom's number of neighbours. As we scaled measured crystals' cells, this put steps of up to 10 meV per atom in the energies of some with Ba. We didn't check this crystal or its elements' references for such a step. One could make its cell and energy wrong."], "values": {"volume_Å3_per_atom": 25.12, "density_g_per_cm3": 5.63, "formation_energy_eV_per_atom": -0.324, "band_gap_eV": 0.0, "magnetic_order": "none"}, "structure": {"cell": {"a": 14.604}, "sites": [["Ba", "4a", 0.375, 0.375, 0.375], ["Ba", "8c", 0.0587, 0.0587, 0.0587], ["Ba", "12d", 0.125, 0.1891, 0.4391], ["Ge", "8c", 0.2151, 0.2151, 0.2151], ["Ge", "8c", 0.8256, 0.8256, 0.8256], ["Ge", "12d", 0.125, 0.8298, 0.0798], ["Ge", "24e", -0.0016, 0.2943, 0.0419], ["Ge", "24e", 0.0107, 0.3744, 0.3161], ["Ge", "24e", 0.0833, 0.584, 0.6466]], "relaxed_in": "r²SCAN+D4", "starting_structure": "a measured one from the Crystallography Open Database", "before_relaxation": {"space_group": "P4_132", "cell": {"a": 14.556}, "sites": [["Ba", "4a", 0.375, 0.375, 0.375], ["Ba", "8c", 0.0607, 0.0607, 0.0607], ["Ba", "12d", 0.125, 0.1887, 0.4387], ["Ge", "8c", 0.2182, 0.2182, 0.2182], ["Ge", "8c", 0.8249, 0.8249, 0.8249], ["Ge", "12d", 0.125, 0.8309, 0.0809], ["Ge", "24e", 0.0001, 0.2962, 0.0429], ["Ge", "24e", 0.0101, 0.3767, 0.3147], ["Ge", "24e", 0.0834, 0.5847, 0.6468]]}}, "measured": ["The calculation began from the structure of COD 8103608 (Carrillo-Cabrera et al., Zeitschrift fuer Kristallographie - New Crystal Structures, 2000)."], "notes_on_the_results": {"notes": ["Relaxed Ba₆Ge₂₅: space group P4_132, 124 atoms in the primitive cell, 25.12 Å³ per atom, 5.63 g/cm³", "Neighbours: Ba1 has 8 Ge (6 at 3.44 and 2 at 4.05 Å) [3 more Ge at 4.23 Å]. Ba2 has 19 Ge at 3.40 to 3.66 Å [1 more Ge at 3.96 Å]. Ba3 has 14 Ge at 3.36 to 4.04 Å [4 more Ge at 4.20 to 4.31 Å]. Ge1 has 3 Ge at 2.54 Å and 5 Ba (3 at 3.55, 1 at 3.96 and 1 at 4.05 Å). Ge2 has 4 Ge (1 at 2.50 and 3 at 2.55 Å) and 1 Ba at 3.40 Å [3 more Ba at 4.04 Å]. Ge3 has 4 Ge (2 at 2.48 and 2 at 2.58 Å) and 2 Ba at 3.49 Å. Ge4 and Ge5 have 4 Ge at 2.47 to 2.61 Å and 4 Ba at 3.41 to 3.93 Å [more Ge from 3.89 Å]. Ge6 has 3 Ge (1 at 2.48, 1 at 2.54 and 1 at 2.55 Å) and 3 Ba (1 at 3.36, 1 at 3.44 and 1 at 3.66 Å) [2 more Ba at 4.31 to 4.42 Å].", "Formation energy: −0.324 eV per atom, from bcc Ba (space group Im-3m) and Ge (space group Fd-3m).", "Magnetism: no moments survive from a start with parallel spins.", "Band gap (r²SCAN+D4): none, so it is a metal. Its Fermi level lies about 0.5 eV above a gap of about 0.7 eV, with 16 electrons between them for every 124 atoms. The density of states at the Fermi level, averaged over about 0.1 eV, is 0.47 per eV per atom."]}, "run_times": {"this_calculation": ["The learned potential PET-MAD, first guess at the structure, which DFT may not use (124 atoms): 21 s on 4 vCPUs (AMD EPYC).", "r²SCAN+D4 single point, 2 runs (124 atoms): 69 s (4 k-points, spin-polarised) and 3.0 min (32 k-points) on 16 vCPUs.", "r²SCAN+D4 relaxation (124 atoms, 3×3×3 k-mesh, 6 steps): 5.2 min on 16 vCPUs (Intel Xeon).", "r²SCAN+D4 single point with band energies (124 atoms, 3×3×3 k-mesh, bands at 26 k-points): 20 min on 16 vCPUs (Intel Xeon).", "Together these used 7.7 vCPU-hours."]}}